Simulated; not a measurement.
{"formula": "Cs2RbScBr6", "space_group": "Pmmn", "property": "spin–orbit splittings at the band edges", "method": {"name": "r²SCAN with spin–orbit coupling", "program": "dft", "known_error": "In our tests on 11 semiconductors with no atom heavier than tellurium, r²SCAN's split-off energies were typically 5% under the measured ones (in Carrier and Wei, arXiv:cond-mat/0403409), while its gaps are usually too narrow, and its spin splittings have had only one test against measurement (Sakano et al., arXiv:1205.3005)."}, "notes": ["The bands, and so the gap, were made self-consistent with spin–orbit coupling, with no atom moved.", "The crystal has an inversion, which with time reversal keeps every level twofold, so no band's spins are split.", "Coordinates of k are in the reciprocal axes of the conventional cell.", "The remaining notes are on the crystal's structure and ground state.", "The gap of a halide in r²SCAN+rVV10 is typically 25 to 35% too narrow, by our tests."], "structure": {"origin_choice": 2, "cell": {"a": 7.83, "b": 11.563, "c": 8.797}, "sites": [["Cs", "4e", 0.25, 0.0215, 0.2035], ["Rb", "2a", 0.25, 0.25, 0.7043], ["Sc", "2b", 0.25, 0.75, 0.7894], ["Br", "4e", 0.25, 0.5217, 0.7907], ["Br", "4f", 0.5085, 0.25, 0.4179], ["Br", "4f", 0.5151, 0.25, 0.9926]], "relaxed_in": "r²SCAN+rVV10", "starting_structure": "a calculated one from the Alexandria database"}, "values": {"r²SCAN_gap_without_the_coupling_eV": 3.74, "r²SCAN_gap_with_the_coupling_eV": 3.66, "valence_top_at": "Γ", "conduction_bottom_at": "near k = (0.42, 0, 0.5)", "valence_spin_splitting_meV": 0, "valence_spin_splitting_coefficient_α_eV_Å": 0, "conduction_spin_splitting_meV": 0, "conduction_spin_splitting_coefficient_α_eV_Å": 0}, "ground_state": {"method": "r²SCAN+rVV10", "program": "dft", "energy_above_hull_meV_per_atom": 34, "magnetic_order": "none"}, "notes_on_the_results": {"notes": ["Without the coupling, neither edge is a threefold level that lies clear of the other bands, so no split-off energy is given."]}, "run_times": {"this_property": ["r²SCAN single point (20 atoms, 18 k-points): 25 s on 4 vCPUs (Intel Xeon).", "r²SCAN single point (20 atoms, 72 k-points): 20 s on 16 vCPUs (Intel Xeon).", "r²SCAN single point with band energies, 3 runs (20 atoms, 18 k-points): from 10 s (bands at 17 k-points) to 20 s (bands at 19 k-points) on 16 vCPUs (Intel Xeon), summing to 48 s.", "r²SCAN+SOC single point with band energies (20 atoms, 18 k-points, with a search for the band edges over many further k-points): 15 s on 16 vCPUs (AMD EPYC).", "Together these used 24 vCPU-minutes."]}}